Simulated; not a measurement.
{"formula": "Mg30NiNbO32", "space_group": "P4/mmm", "property": "effective masses", "method": {"name": "r²SCAN+U without spin–orbit coupling or phonons, as the bare bands' conductivity masses, averaged over each edge's carriers at 300 K", "program": "The DFT code and BoltzTraP2 26.3.1"}, "notes": ["A carrier's mass is the harmonic mean over directions.", "The distance to the next band is the least at one k-point, among the states within 0.1 eV of the edge.", "A density-of-states mass is that of one band with both spins which would hold as many carriers.", "The moments are held in their order, which a real crystal may have lost at 300 K. Another order, even of nearly the same energy, can halve or double a heavy mass.", "Values are capped at 50 mₑ. A heavier mass is only rough, and the interpolation's noise can make it far too light.", "The calculated cell is nearly 32 copies of a smaller one. That folds the bands, so the next band can be the same one, brought from another wavevector.", "These masses can depend strongly on the U, and with the same U two codes differed by a quarter in one of our tests. Real carriers in such a crystal may hop as small polarons, which are left out.", "The remaining notes are on the crystal's structure and ground state.", "r²SCAN+U can choose the wrong magnetic order, or give one to a crystal that really has none."], "caution": "Some of these results are doubtful; see the notes after them.", "structure": {"cell": {"a": 8.444, "c": 8.445}, "sites": [["Mg", "1a", 0, 0, 0], ["Mg", "1c", 0.5, 0.5, 0], ["Mg", "2e", 0, 0.5, 0.5], ["Mg", "2f", 0, 0.5, 0], ["Mg", "4j", 0.2497, 0.2497, 0], ["Mg", "4k", 0.2474, 0.2474, 0.5], ["Mg", "8s", 0.2493, 0, 0.2504], ["Mg", "8t", 0.2479, 0.5, 0.2481], ["Ni", "1b", 0, 0, 0.5], ["Nb", "1d", 0.5, 0.5, 0.5], ["O", "2g", 0, 0, 0.2484], ["O", "2h", 0.5, 0.5, 0.2375], ["O", "4i", 0, 0.5, 0.2485], ["O", "4l", 0.2494, 0, 0], ["O", "4m", 0.2495, 0, 0.5], ["O", "4n", 0.2483, 0.5, 0], ["O", "4o", 0.2374, 0.5, 0.5], ["O", "8r", 0.25, 0.25, 0.2504]], "relaxed_in": "r²SCAN+U (U = 2.4 eV on Ni)", "starting_structure": "a calculated one from the Alexandria database"}, "values": {"electron_mass_mₑ": "over 50", "electron_masses_by_direction_mₑ": {"in the ab plane": "over 50", "along c": 38}, "electron_density_of_states_mass_mₑ": 12, "effective_density_of_conduction_states_at_300_K_per_cm3": 1e+21, "distance_to_the_next_conduction_band_of_its_spin_eV": 0.04, "distance_to_the_conduction_bottom_of_the_other_spin_eV": 0.74, "hole_mass_mₑ": "over 50", "hole_masses_by_direction_mₑ": {"in the ab plane": "over 50", "along c": "over 50"}, "hole_density_of_states_mass_mₑ": 21, "effective_density_of_valence_states_at_300_K_per_cm3": 2.5e+21, "distance_to_the_next_valence_band_of_its_spin_eV": 0.0, "distance_to_the_valence_top_of_the_other_spin_eV": "over 3"}, "ground_state": {"method": "r²SCAN+U", "program": "dft", "energy_above_hull_meV_per_atom": 74, "magnetic_order": "ferrimagnetic", "kind_of_order_is_decided_in_this_method": false}, "notes_on_the_results": {"notes": ["Electrons: 74 mₑ in the ab plane and 37.9 along c, with a harmonic mean of 56. Their density-of-states mass, that of one band with both spins which would hold as many carriers as all their valleys do, is 11.8 mₑ. At the edge's own wavevector, the next band of its spin lies 0.04 eV higher. Among the states within 0.1 eV of the edge, that vertical distance is no smaller. The other spin's edge lies about 0.74 eV higher.", "Holes: 74 mₑ in the ab plane and 92 along c, with a harmonic mean of 79. Their density-of-states mass, that of one band with both spins which would hold as many carriers as all their valleys do, is 21.3 mₑ. At the edge's own wavevector, the next band of its spin lies 0.01 eV lower. Among the states within 0.1 eV of the edge, that vertical distance falls to zero. The other spin's edge lies about 3.61 eV lower.", "The gap of these bands, 0.76 eV, is well under HSE06's, 1.92, but HSE06 can overstate the gaps of such compounds, so either may be the nearer.", "The interpolation failed our checks on a uniform k-mesh of 125 points, so these masses are from one of 686, with any finer points near the band edges.", "The remaining notes are on the crystal's structure and ground state.", "The lowest calculated mixture of competing phases rests on the fitted energy of Ni, with which that metal's compounds are usually off by 0.1 eV for each of its atoms, and seldom by over 0.3. Alloys and other metal-rich compounds of Ni are left out in r²SCAN+U, and one of them might lower the mixture.", "The magnetic order is undecided, since the lowest states are too close to rank with confidence.", "The crystal has moments on Nb, which has no U, and in our tests on such compounds the gap in r²SCAN+U was typically a third of HSE06's."], "on_the_method": {"known_error": "We have no test on magnets or on bands as narrow as its electrons' and holes', whose masses depend strongly on the functional and the U, and whose real carriers often hop as small polarons."}}, "run_times": {"this_property": ["r²SCAN+U single point with band energies, 21 runs (64 atoms, 150 k-points, spin-polarised): from 64 s (bands at 1 k-point) to 6.6 min (bands at 160 k-points) on 16 vCPUs (Intel Xeon), summing to 81 min.", "BoltzTraP2, band interpolation and Boltzmann transport, 3 runs (64 atoms, 5 bands): from 2 s (18 irreducible k-points) to 7 s (374 irreducible k-points) on 4 vCPUs (Intel Xeon), summing to 11 s.", "Together these used 22 vCPU-hours."]}}